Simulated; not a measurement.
{"formula": "MnFeTi(PO4)3", "space_group": "R3c", "property": "band gap", "method": {"name": "HSE06, without phonons or spin–orbit coupling", "program": "dft", "known_error": "In our tests on 44 magnetic insulators of 3d metals, HSE06 missed the measured gap, mostly an edge of absorption, by 0.7 eV on average, and was usually too wide."}, "notes": ["Excitations within a partly filled d shell can absorb light far below this gap.", "The remaining notes are on the crystal's structure and ground state.", "r²SCAN+U can choose the wrong magnetic order, or give one to a crystal that really has none."], "values": {"band_gap_eV": 3.67, "gap_type": "direct", "valence_top_at": "Γ", "conduction_bottom_at": "Γ", "least_direct_gap_eV": 3.67, "sizes_of_the_largest_moments_within_atomic_spheres_μB": {"Mn": 4.34, "Fe": 4.04}}, "structure": {"cell": {"a": 8.572, "c": 20.961}, "sites": [["Mn", "6a", 0, 0, -0.0001], ["Fe", "6a", 0, 0, 0.1431], ["Ti", "6a", 0, 0, 0.3526], ["P", "18b", -0.0013, 0.2929, 0.2468], ["O", "18b", 0.0213, 0.1834, 0.9196], ["O", "18b", 0.1413, 0.4674, 0.8539], ["O", "18b", 0.1454, 0.4766, 0.9737], ["O", "18b", 0.1658, 0.4809, 0.2429]], "relaxed_in": "r²SCAN+U (U = 1.7 eV on Mn, 2.5 eV on Fe and 1.4 eV on Ti)", "starting_structure": "a calculated one from the Materials Project"}, "ground_state": {"method": "r²SCAN+U", "program": "dft", "energy_above_hull_meV_per_atom": 0, "band_gap_eV": 2.63, "magnetic_order": "antiferromagnetic"}, "run_times": {"this_property": ["HSE06 single point with band energies (36 atoms, 16 k-points, bands at 2 k-points, spin-polarised): 2.0 min on 16 vCPUs (AMD EPYC)."]}}